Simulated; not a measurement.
{"formula": "Li2SmSbS4", "space_group": "P2/m", "property": "relaxed structure and formation energy", "method": {"name": "r²SCAN", "program": "our DFT code", "known_error": "On compounds of trivalent lanthanides with 4f in the core in our tests, it missed measured volumes by 1.5% and five formation enthalpies by 0.1 eV per atom on average. Its competing phases and elements may have used any of our builds. Put on one zero, their energies agreed within 0.13 meV per atom in nine of ten, but about one magnetic run in fifty ended in another state."}, "notes": ["A learned potential took the relaxation's first steps, and DFT finished it. No distortion of lower symmetry was looked for, except any that an order of spins or orbitals brings, so the crystal may be unstable against one.", "The values with spin–orbit coupling rest on a further run, with no atom moved. All the others leave it out.", "The hull is built from a list of measured and predicted phases of these elements, in the same method. Most of those were relaxed by a learned potential and then loosely by DFT, which in a few left the potential's cell as it was.", "A label such as Li1 counts that element's sites, in the structure's order.", "Our list of phases has no other structure of this formula, so none was compared.", "Sm is calculated as trivalent, with its 4f electrons held in the core, so their moment and levels are left out. Its PAW file is pslibrary's, regenerated with an added f projector that was set by agreement with VASP.", "Holding 4f in the core leaves false steps in formation energy from one lanthanide to the next. The energy above the hull mostly cancels these steps. A frozen 4f shell overstates the lanthanides' contraction. In our r²SCAN tests against measured cells, insulators' volumes were typically 2% too large with Pr or Nd and 1 to 2% too small with Dy to Tm, against 0.5% too large with Y, La or Lu. Sm's empty 4f level may really lie below the conduction band, and narrow the gap.", "The gap in r²SCAN is typically 20 to 30% too narrow, by our tests.", "Its values with spin–orbit coupling are our DFT code's without it, plus the changes that VASP finds in r²SCAN, since our DFT code can't add it with our PAW files that hold 4f electrons in the core."], "values": {"formation_energy_eV_per_atom": -1.403, "energy_above_hull_meV_per_atom": 30, "band_gap_eV": 1.62, "gap_is_direct": false, "least_direct_gap_eV": 2.1, "density_g_per_cm3": 4.1, "volume_Å3_per_atom": 20.97, "magnetic_order_without_4f_moments": "none", "formation_energy_with_spin_orbit_eV_per_atom": -1.397, "band_gap_with_spin_orbit_eV": 1.58, "least_direct_gap_with_spin_orbit_eV": 2.05, "dimensions_of_bonding": 3, "is_polar": false, "nearest_neighbours_Å": {"Li–S": 2.73, "Sb–S": 2.74, "Sm–S": 2.78}, "neighbours": {"Li1": "6 S (4 at 2.75 and 2 at 2.78 Å) [LiS₆ octahedron]", "Li2": "6 S at 2.73 Å [LiS₆ octahedron]", "Sm": "6 S (4 at 2.78 and 2 at 2.80 Å) [SmS₆ octahedron]", "Sb": "6 S (2 at 2.74 and 4 at 2.76 Å) [SbS₆ octahedron]", "S1": "3 Li (2 at 2.73 and 1 at 2.78 Å), 1 Sb at 2.74 Å and 2 Sm at 2.78 Å", "S2": "3 Li (1 at 2.73 and 2 at 2.75 Å), 2 Sb at 2.76 Å and 1 Sm at 2.80 Å"}, "shortest_distances_of_other_pairs_Å": {"Li–Sm": 3.85, "Li–Sb": 3.85, "Li–Li": 3.94, "Sm–Sm": 3.94, "Sb–Sb": 3.94, "Sm–Sb": 3.96}, "lowest_mixture_of_other_formulas": [{"formula": "LiSbS2", "space_group": "Pnma", "share_of_atoms": 0.5, "formation_energy_eV_per_atom": -0.787, "structure_is_from": "our own calculations"}, {"formula": "LiSmS2", "space_group": "R-3m", "share_of_atoms": 0.5, "formation_energy_eV_per_atom": -2.078, "structure_is_from": "the Materials Project"}], "energy_above_that_mixture_meV_per_atom": 30}, "structure": {"cell": {"a": 6.612, "b": 3.941, "c": 6.862, "beta": 110.22}, "sites": [["Li", "1a", 0, 0, 0], ["Li", "1f", 0, 0.5, 0.5], ["Sm", "1e", 0.5, 0.5, 0], ["Sb", "1g", 0.5, 0, 0.5], ["S", "2m", 0.2466, 0, 0.7435], ["S", "2n", 0.2454, 0.5, 0.2514]], "relaxed_in": "r²SCAN", "before_relaxation": {"source": "a calculated one from the Alexandria database", "space_group": "P2/m", "cell": {"a": 6.617, "b": 3.955, "c": 6.879, "beta": 110.26}, "sites": [["Li", "1a", 0, 0, 0], ["Li", "1f", 0, 0.5, 0.5], ["Sm", "1e", 0.5, 0.5, 0], ["Sb", "1g", 0.5, 0, 0.5], ["S", "2m", 0.2457, 0, 0.7437], ["S", "2n", 0.2442, 0.5, 0.251]]}}, "notes_on_the_results": {"notes": ["Through its 6 S, Li1 shares edges with 6 Li, 4 Sm and 2 Sb, and corners with 6 Sb. Through its 6 S, Li2 shares edges with 6 Li, 2 Sm and 4 Sb, and corners with 6 Sm. Through its 6 S, Sm shares edges with 6 Li, 2 Sm and 4 Sb, and corners with 6 Li. Through its 6 S, Sb shares edges with 6 Li, 4 Sm and 2 Sb, and corners with 6 Li.", "The formation energy is relative to bcc Li, rhombohedral Sm, rhombohedral Sb and orthorhombic S₈.", "No moments survive from a start with parallel spins.", "The band gap is indirect, from the zone-boundary point k = (0, 0.5, 0) to the zone-boundary point k = (0.5, 0, 0). The least direct gap lies at the zone-boundary point k = (0, 0, 0.5). Here k is in the reciprocal axes of the conventional cell.", "In VASP's r²SCAN, the gap with spin–orbit coupling is 1.58 eV, against 1.63 eV without it."]}, "run_times": {"relaxation_and_ground_state": ["The learned potential PET-OMat, first guess at the structure, which DFT may not use (8 atoms): 8 s on 4 vCPUs (AMD EPYC).", "Our DFT code, r²SCAN single point, 2 runs (8 atoms): 13 s (54 k-points, spin-polarised) and 13 s (240 k-points) on 4 vCPUs (Intel Xeon).", "Our DFT code, r²SCAN relaxation (8 atoms, 54 k-points, 6 steps): 10 s on 4 vCPUs (Intel Xeon).", "Our DFT code, r²SCAN single point with band energies, 2 runs (8 atoms, 54 k-points): 19 s (bands at 30 k-points) and 24 s (bands at 122 k-points) on 4 vCPUs (AMD EPYC)."]}}